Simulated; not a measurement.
{"formula": "Pd2MnSn", "space_group": "Fm-3m", "property": "relaxed structure and formation energy", "method": {"name": "r²SCAN", "program": "dft", "known_error": "On magnetic metals in our tests, it missed measured formation enthalpies by 0.08 eV per atom and volumes by 2% on average."}, "notes": ["A learned potential took the relaxation's first steps, and DFT finished it. No distortion of lower symmetry was looked for, except any that an order of spins or orbitals brings, so the crystal may be unstable against one.", "The values with spin–orbit coupling rest on a further run, with no atom moved and the spins started along c. All the others leave it out.", "The hull is built from a list of measured and predicted phases of these elements, in the same method. Most of those were relaxed by a learned potential and then loosely by DFT, which in a few left the potential's cell as it was.", "In our tests the cohesive energies of 22 transition metals missed by 0.4 eV per atom on average, and a compound carries its elements' errors in proportion.", "The states at the Fermi level are averaged over about 0.1 eV.", "Our list of phases has no other structure of this formula, so none was compared.", "r²SCAN puts grey tin, the reference for Sn, about 0.1 eV per atom too far below white tin, the metal (against the real difference in Mehl et al., arXiv:2010.07168). So a metal's formation energy can be about 0.1 eV too high for each Sn atom, as our fit to measured intermetallics also finds, with a wide scatter. That changes its energy above the hull only where elemental Sn is a competing phase.", "r²SCAN can give a metal moments that are too large, or that the real one lacks, and can choose the wrong order."], "values": {"formation_energy_eV_per_atom": -0.529, "energy_above_hull_meV_per_atom": 0, "cohesive_energy_eV_per_atom": 4.2, "band_gap_eV": 0.0, "states_at_fermi_level_per_eV_per_atom": 0.38, "unenhanced_sommerfeld_coefficient_mJ_per_K2_per_mol_of_atoms": 0.89, "density_g_per_cm3": 9.84, "volume_Å3_per_atom": 16.3, "magnetic_order": "ferromagnetic", "kind_of_order_is_decided_in_this_method": true, "net_moment_μB_per_formula_unit": 4.38, "formation_energy_with_spin_orbit_eV_per_atom": -0.523, "band_gap_with_spin_orbit_eV": 0.0, "states_at_fermi_level_with_spin_orbit_per_eV_per_atom": 0.38, "dimensions_of_bonding": 3, "is_polar": false, "nearest_neighbours_Å": {"Pd–Mn": 2.77, "Pd–Sn": 2.77}, "neighbours": {"Pd": "4 Mn at 2.77 Å, 4 Sn at 2.77 Å and 6 Pd at 3.19 Å", "Mn": "8 Pd at 2.77 Å and 6 Sn at 3.19 Å", "Sn": "8 Pd at 2.77 Å and 6 Mn at 3.19 Å"}, "lowest_mixture_of_other_formulas": [{"formula": "MnPd", "space_group": "P4/mmm", "share_of_atoms": 0.5, "formation_energy_eV_per_atom": -0.544, "structure_is_from": "the Materials Project"}, {"formula": "PdSn", "space_group": "Pnma", "share_of_atoms": 0.5, "formation_energy_eV_per_atom": -0.503, "structure_is_from": "the Materials Project"}], "energy_above_that_mixture_meV_per_atom": -5}, "measured": ["Measured at an unlisted temperature: a = 6.383 Å (Physica Status Solidi, Sectio A: Applied Research 3, 959, 1970; COD 1538726). The relaxed volume is 0.3% larger.", "The measured magnetic order is ferromagnetic, at low temperature (Webster and Tebble, Philosophical Magazine, 1967).", "The measured net moment is 4.23 μB per formula unit (Webster and Tebble, Philosophical Magazine, 1967).", "The measured Curie temperature is 189 K (Webster and Tebble, Philosophical Magazine, 1967).", "The measured hyperfine field of its Sn atoms is 3.8 T, at 10 K, by Mössbauer spectroscopy (Brooks and Williams, Journal of Physics F: Metal Physics, 1974).", "A real order can be non-collinear, or repeat over a longer distance than any of the few arrangements that are calculated.", "A measured moment includes the orbital part, which a calculation without spin–orbit coupling leaves out.", "Measured: saturation moment per atom 1.05 μB (ground state).", "Measured: saturation moment per atom 1.058 μB (saturation magnetisation).", "Measured: saturation moment per atom 1.05 μB.", "Measured: volume 16.25 Å³/atom (diffraction)."], "structure": {"cell": {"a": 6.39}, "sites": [["Pd", "8c", 0.25, 0.25, 0.25], ["Mn", "4a", 0, 0, 0], ["Sn", "4b", 0.5, 0.5, 0.5]], "relaxed_in": "r²SCAN", "before_relaxation": {"source": "a measured one from the Crystallography Open Database", "space_group": "Fm-3m", "cell": {"a": 6.383}, "sites": [["Pd", "8c", 0.25, 0.25, 0.25], ["Mn", "4a", 0, 0, 0], ["Sn", "4b", 0.5, 0.5, 0.5]]}}, "notes_on_the_results": {"notes": ["The formation energy is relative to fcc Pd (ferromagnetic in r²SCAN, unlike the real metal; the moments lower it by about 10 meV per atom), antiferromagnetic δ-Mn (lower in r²SCAN than its usual form) and grey Sn.", "The relaxed crystal is itself among the listed phases, one from the Materials Project, and the Materials Project or the COD lists a sample in its space group."]}, "run_times": {"relaxation_and_ground_state": ["r²SCAN single point, 6 runs (spin-polarised): from 9 s (4 atoms, 5×5×5 k-mesh) to 66 s (16 atoms, 128 k-points, light settings) on 4 vCPUs, summing to 2.5 min.", "r²SCAN single point, 2 runs (spin-polarised): 8 s (8 atoms, 864 k-points) and 34 s (16 atoms, 1,024 k-points) on 16 vCPUs (AMD EPYC).", "r²SCAN relaxation (4 atoms, 8×8×8 k-mesh, spin-polarised, 4 steps): 23 s on 4 vCPUs (Intel Xeon).", "r²SCAN relaxation, 3 runs (spin-polarised, 4 steps): from 19 s (8 atoms, 256 k-points) to 35 s (4 atoms, 15×15×15 k-mesh) on 16 vCPUs, summing to 78 s.", "r²SCAN single point with band energies (4 atoms, 16×16×16 k-mesh, bands at 132 k-points, spin-polarised): 1.8 min on 4 vCPUs (Intel Xeon).", "r²SCAN single point with density of states (4 atoms, 13×13×13 k-mesh, spin-polarised): 31 s on 4 vCPUs (AMD EPYC).", "r²SCAN+SOC single point with density of states (4 atoms, 13×13×13 k-mesh): 51 s on 16 vCPUs (AMD EPYC).", "Together these used 66 vCPU-minutes."]}}